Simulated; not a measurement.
{"formula": "Ba3AsOCl", "space_group": "P2_1/m", "property": "electric field gradients and quadrupole couplings", "method": {"name": "r²SCAN+rVV10", "program": "dft", "known_error": "In our tests on 74 crystals, 83 quadrupole couplings of various elements lay typically 10% from the measured ones, and within 25% four times in five, though small ones can be far off."}, "notes": ["The gradients are for atoms at rest. Vzz is the tensor's principal value of largest size. A coupling is the size of eQVzz/h, for the isotope's tabulated quadrupole moment Q (Stone, IAEA, INDC(NDS)-0833, 2021). A site's number counts its element's sites in the structure's order.", "The remaining notes are on the crystal's structure and ground state.", "The gap in r²SCAN+rVV10 is typically 20 to 30% too narrow, by our tests."], "caution": "Some of these results are doubtful; see the notes after them.", "values": {"sites": {"Ba1": {"Vzz_1e21_V_per_m2": -7.32, "asymmetry": 0.85, "isotope": "137Ba", "quadrupole_coupling_size_MHz": 41.8, "highest_NQR_line_MHz": 23.3}, "Ba2": {"Vzz_1e21_V_per_m2": -13.2, "asymmetry": 0.79, "isotope": "137Ba", "quadrupole_coupling_size_MHz": 75.5, "highest_NQR_line_MHz": 41.5}, "Ba3": {"Vzz_1e21_V_per_m2": -19.7, "asymmetry": 0.43, "isotope": "137Ba", "quadrupole_coupling_size_MHz": 113, "highest_NQR_line_MHz": 58.0}, "As": {"Vzz_1e21_V_per_m2": 3.43, "asymmetry": 0.11, "isotope": "75As", "quadrupole_coupling_size_MHz": 25.8, "highest_NQR_line_MHz": 12.9}, "O": {"Vzz_1e21_V_per_m2": 1.72, "asymmetry": 0.88, "isotope": "17O", "quadrupole_coupling_size_MHz": 1.06, "highest_NQR_line_MHz": 0.287}, "Cl": {"Vzz_1e21_V_per_m2": -1.67, "asymmetry": 0.89, "Vzz_axis": "at 46° to its shortest bond (to Ba)", "isotope": "35Cl", "quadrupole_coupling_size_MHz": 3.29, "highest_NQR_line_MHz": 1.85}}}, "structure": {"cell": {"a": 7.989, "b": 4.587, "c": 10.469, "beta": 98.47}, "sites": [["Ba", "2e", -0.017, 0.25, 0.3279], ["Ba", "2e", 0.3098, 0.25, 0.9432], ["Ba", "2e", 0.4786, 0.25, 0.3251], ["As", "2e", 0.2518, 0.25, 0.585], ["O", "2e", 0.5713, 0.25, 0.1105], ["Cl", "2e", 0.8498, 0.25, 0.8471]], "relaxed_in": "r²SCAN+rVV10", "starting_structure": "a calculated one from the Alexandria database"}, "ground_state": {"method": "r²SCAN+rVV10", "program": "dft", "energy_above_hull_meV_per_atom": 62, "magnetic_order": "none"}, "notes_on_the_results": {"notes": ["By Löwdin's projections, Cl's p orbital along the axis of Vzz holds 1.84 electrons, and the two across it 1.83 each on average. These counts move charge from anions to cations, so they compare only between sites with like neighbours, and to about 0.03 electron. In our tests an imbalance of under 0.2 electron followed the gradient poorly.", "Where the asymmetry is near 1, Vzz's sign and axis say little."]}, "run_times": {"this_property": ["r²SCAN+rVV10 single point with electric field gradients (12 atoms, 96 k-points): 12 s on 16 vCPUs (Intel Xeon).", "r²SCAN+rVV10 single point (12 atoms, 96 k-points): 25 s on 16 vCPUs (Intel Xeon).", "Together these used 9.9 vCPU-minutes."]}}